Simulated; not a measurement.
{"formula": "Ga7Se10", "space_group": "R32", "property": "point defect", "of": {"defect": "As on Se's site", "site": ["Se", "18f", 0.0311, 0.465, 0.393]}, "method": {"name": "DD-RSH-CAM supercell at one k-point, with the atoms held where r²SCAN+rVV10 left them after a search in PBEsol, and corrected for its size", "program": "VASP 6.6.1, with our DFT code for the band gap and the permittivities, and pydefect 0.10.1 for the correction", "known_error": "Four deep acceptors' levels were 0.4 to 1.2 eV deeper than measured."}, "notes": ["Charges from +1 to −1 were calculated, in a supercell of 68 atoms whose images lie 13.3 Å apart. There, at one mean-value k-point, away from Γ, VASP relaxed twelve defect structures with PBEsol, and then, with r²SCAN+rVV10, the best at each charge that the defect held. A relaxation stops, often at its first step in the second functional, once it is predicted to gain under 4 meV more in the first or 8 meV in the second, and that gain is counted. One that runs out of steps may have up to 50 meV left. The size correction (after Kumagai and Oba) uses a static permittivity of 9.0 to 11.2 by axis. Of three sites it is on the one that is lowest at a charge of −1, by 0.12 and 0.76 eV in PBEsol. Its other charges were started only there, and on another site its levels may differ. Of the five sites that Se has, only three were calculated.", "Only the nearest neighbours are listed, so longer bonds may be left out.", "The remaining notes are on the crystal's structure and ground state.", "The gap in r²SCAN+rVV10 is typically 20 to 30% too narrow, by our tests."], "caution": "Some of these results are doubtful; see the notes after them.", "values": {"host_band_gap_eV": 3.0, "stable_charges": [1, -1], "further_charges_may_be_stable": true, "transition_levels": [{"charges": "+1/-1", "above_valence_band_eV": 0.8, "below_conduction_band_eV": 2.2}]}, "structure": {"cell": {"a": 13.298, "c": 16.694}, "sites": [["Ga", "6c", 0, 0, 0.0733], ["Ga", "18f", 0.0047, 0.4179, 0.7494], ["Ga", "18f", 0.0794, 0.1938, 0.2713], ["Se", "6c", 0, 0, 0.3306], ["Se", "9d", 0.5861, 0, 0], ["Se", "9e", 0.1749, 0, 0.5], ["Se", "18f", 0.0311, 0.465, 0.393], ["Se", "18f", 0.0557, 0.8648, 0.1311]], "relaxed_in": "r²SCAN+rVV10", "starting_structure": "a guess, made by putting other elements into another crystal's structure, and relaxing or resizing it with learned potentials"}, "ground_state": {"method": "r²SCAN+rVV10", "program": "our DFT code", "energy_above_hull_meV_per_atom": 3, "magnetic_order": "none"}, "notes_on_the_results": {"notes": ["VASP then ran DD-RSH-CAM on three of the defect's structures and on the perfect cell, with the atoms held. Those are the states that were stable in r²SCAN or might become so, and the hybrid hasn't tested any other charge. The valence-band top is the perfect cell's highest level, moved by r²SCAN's step from its k-point to the true top, and the gap of 3.0 eV is DD-RSH-CAM's by our DFT code. DD-RSH-CAM's share of exact exchange falls from 100% at short range to 15% at long range, which is the inverse of the crystal's electronic permittivity, and is half way between at 0.4 Å.", "As the Fermi level rises through the gap, the defect's charge goes from +1 to −1. (+1/−1) lies 0.80 eV above the valence-band top and 2.20 eV below the conduction-band bottom. It takes more than one electron at once, but there the charge 0 lies 0.08 eV higher, so near that a negative U isn't shown.", "Counting from the valence-band top, the study from r²SCAN+rVV10's energies, in HSE06's gap of 2.6 eV, has (+1/0) at 0.49 eV; (0/−1) at 0.52 eV. That puts (+1/0) 2.07 eV and (0/−1) 2.04 eV below HSE06's conduction-band bottom. Not all of that study's levels are settled.", "At a charge of −1, it has 3 Ga at 2.43 Å, where Se had 3 Ga at 2.46 Å. At a charge of +1, it has 3 Ga at 2.40 to 2.44 Å, where Se had 3 Ga at 2.46 Å, and lies 0.3 Å off the site, and 2 Se atoms have moved 1.3 Å off their sites.", "At a charge of +1 at least one starting structure didn't settle, or rearranged the whole cell, and is left out."]}, "run_times": {"this_property": ["Our DFT code, r²SCAN DFPT permittivity and Born charges with their ground state (34 atoms, 3×3×3 k-mesh, further k-points of its own for the field's response): 2.0 min on 16 vCPUs (AMD EPYC).", "Our DFT code, RPA@r²SCAN dielectric matrix at one q-point with its ground state (34 atoms, 1 k-point, 3,555 empty bands, 100 eV screening cutoff): 3.8 min on 16 vCPUs (AMD EPYC).", "Our DFT code, DD-RSH-CAM single point (34 atoms, 2×2×2 k-mesh): 2.9 min on 32 vCPUs (Intel Xeon).", "Our DFT code, DD-RSH-CAM's screened stand-in single point with band energies (34 atoms, 2×2×2 k-mesh, bands at 3 k-points): 5.4 min on 32 vCPUs (AMD EPYC).", "Our DFT code, r²SCAN single point (34 atoms, 3×3×3 k-mesh): 56 s on 4 vCPUs (AMD EPYC).", "Our DFT code, r²SCAN single point (34 atoms, 54 k-points): 32 s on 16 vCPUs (AMD EPYC).", "Our DFT code, r²SCAN single point with band energies, 2 runs (34 atoms, 3×3×3 k-mesh): 30 s (bands at 11 k-points) and 41 s (bands at 25 k-points) on 16 vCPUs (AMD EPYC).", "Our DFT code, HSE06 single point with band energies (34 atoms, 2×2×2 k-mesh, bands at 3 k-points): 4.3 min on 32 vCPUs (AMD EPYC).", "Our DFT code, r²SCAN single point with band energies (34 atoms, 3×3×3 k-mesh, bands at 4 k-points): 23 s on 16 vCPUs (AMD EPYC).", "Our DFT code, r²SCAN DFPT Γ-point phonons, permittivity and Born charges with their ground state (34 atoms, 3×3×3 k-mesh, further k-points of its own for the field's response): 6.1 min on 16 vCPUs (AMD EPYC).", "pydefect, finite-size charge corrections, 13 runs: 2 s each on 4 vCPUs, summing to 26 s.", "Its runs, timed or not, include those on the perfect crystal, and the semilocal search for the defect's structures."]}}